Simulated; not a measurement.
{"formula": "TiCu4ZnIn2", "space_group": "P4/mmm", "property": "orbital make-up of the electronic states", "method": {"name": "r²SCAN, with Löwdin's projections of the states", "program": "our DFT code", "known_error": "In our tests on 61 crystals, our DFT code and VASP agreed within 0.05 eV on a centre and 1 point on a share nine times in ten, but another choice of orbitals often changes a share by 10 to 60% of itself, and typically moves a centre by 0.1 eV, or by 0.3 for an early metal's d and 0.7 for a metal's p."}, "notes": ["Our DFT code projects the states on free atoms' orbitals, made orthogonal by Löwdin's method, and our own script averages over energy, so counts and shares are approximate.", "A shell's centre is the mean energy of the middle 80% of its filled states, over all its element's atoms, and its marks are the means around their 10% and 90% points. Its count includes its share of the bonds, so a formally empty shell has one too.", "In our tests against measurement (in arXiv:1505.05245 and arXiv:2007.11150), r²SCAN put the d states of Zn and Cd 1.6 to 3.2 eV too high.", "Energies are from the Fermi level, and states are counted down to −12 eV, or −17 for Ti 3d, Zn 3d, In 5s and In 5p. A shell may have gaps between its marks, so its centre is a mean and needn't be a level. Weight in a distant band can pull a mark far out, and the centre too.", "Densities of states are of both spins, and are converged to about 5%, except beside narrow peaks and in dips. Those at the Fermi level are averaged over about 0.1 eV, so beside a steep edge they take in its tail.", "The rest of the states lies in shells that aren't named, such as most elements' outer s, or in no orbital, as between the atoms. Most metals' empty p shells aren't projected on, so their neighbours' counts and shares take in part of that weight.", "These states are calculated without spin–orbit coupling, which would split In 5p."], "caution": "The crystal's structure or ground state is in some doubt; see the notes after the results.", "structure": {"cell": {"a": 4.2, "c": 6.729}, "sites": [["Ti", "1a", 0, 0, 0], ["Cu", "4i", 0, 0.5, 0.2571], ["Zn", "1d", 0.5, 0.5, 0.5], ["In", "1b", 0, 0, 0.5], ["In", "1c", 0.5, 0.5, 0]], "relaxed_in": "r²SCAN", "starting_structure": "a calculated one from the Open Quantum Materials Database"}, "values": {"filled_shells": {"Ti 3d": {"electrons_per_atom": 3.0, "centre_eV": -1.62, "lower_mark_eV": -4.6, "upper_mark_eV": -0.2}, "Cu 3d": {"electrons_per_atom": 9.7, "centre_eV": -3.45, "lower_mark_eV": -4.3, "upper_mark_eV": -2.6}, "Zn 3d": {"electrons_per_atom": 10.0, "centre_eV": -7.86, "lower_mark_eV": -8.0, "upper_mark_eV": -7.5}, "In 5s": {"electrons_per_atom": 1.3, "centre_eV": -6.66, "lower_mark_eV": -9.2, "upper_mark_eV": -2.1}, "In 5p": {"electrons_per_atom": 3.0, "centre_eV": -3.49, "lower_mark_eV": -7.1, "upper_mark_eV": -0.8}}, "states_at_the_fermi_level_per_eV_per_atom": 0.3, "mean_states_per_eV_per_atom_in_ranges_from_the_fermi_level": {"−1.5 to 0 eV": 0.44, "−0.3 to 0 eV": 0.38, "0 to 0.3 eV": 0.32, "0 to 1.5 eV": 0.48}, "shares_at_the_fermi_level_percent": {"Ti 3d": 48, "In 5p": 18, "Cu 3d": 13, "In 5s": 2, "the rest": 18}, "states_at_the_fermi_level_per_eV_per_atom_of_its_element": {"Ti 3d": 1.15, "Cu 3d": 0.079, "Zn 3d": 0.005, "In 5s": 0.026, "In 5p": 0.21}}, "ground_state": {"method": "r²SCAN", "program": "our DFT code", "energy_above_hull_meV_per_atom": 72, "magnetic_order": "antiferromagnetic"}, "notes_on_the_results": {"notes": ["Within 1.5 eV of the Fermi level the density of states, per eV and atom and averaged over about 0.1 eV, is highest (1.04) at +1.40 eV. Within 1.5 eV of the Fermi level it is lowest (0.30) at the Fermi level.", "The remaining notes are on the crystal's structure and ground state.", "Only some starts reach its moments, and DFT often gives such a metal moments that the real one lacks, so this one's may not be real."]}, "run_times": {"this_property": ["Our DFT code, r²SCAN single point with density of states (16 atoms, 7×7×7 k-mesh, 12×12×12 k-mesh for the density of states, spin-polarised): 85 s on 16 vCPUs (AMD EPYC)."]}}